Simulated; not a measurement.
{"material": "amorphous HfO₂ on SiGe", "family": "amorphous insulators on silicon, germanium and other cubic channels", "design": {"channel": "SiGe", "host": "Hf", "guest": "Hf", "share": 0.4, "nitrogen": 0}, "what": "band alignment of amorphous HfO₂ and SiGe(001), as the mean of 10 stacks", "method": "A stack is periodic, with two abrupt interfaces on SiGe(001), and has no native oxide, interlayer, hydrogen or fixed charge. The insulator has just enough extra anions to take the electrons of the faces' cut bonds. The channel is an unstrained, ordered cell of eight atoms, and not a random alloy. The insulator was melted and quenched between the faces by the learned potential PET-MAD, with every mass set to 25 u, under restraints that keep the channel whole, its back bonds free of anions, the anions apart and the film unpolarised. Then r²SCAN relaxed it for up to about eight steps at one k-point, with the channel's inner planes held, and lined up the two sides by the potentials at their atoms. The insulator's edges are medians over 6 cells of the glass alone, which PET-MAD quenched and r²SCAN relaxed. They are from PBE0 with 1/ε∞ of exact exchange, in one snapshot of PET-MAD's zero-point and 300 K vibrations. The channel's edges are HSE06's at r²SCAN's lattice, with the valence edge raised as spin–orbit coupling raises r²SCAN's. The code is our DFT code, but for the channel's lattice and spin–orbit shift and the glass's ε∞, which are VASP's. The optical permittivity is from r²SCAN in VASP.", "check_against_measurements": {"summary": "This method failed its check, against internal photoemission from one group on 12 channels and photoemission from seven groups on silicon. Between channels, a change in the insulator's conduction edge over the channel's valence edge was 0.68 eV off (root mean square), where 0.5 was allowed and predicting no change gives 0.70. A change of insulator was 0.69 eV off for electrons, against 0.64, and 0.87 for holes, against 0.92. Without silica, both were about twice as far off as predicting no change. Against internal photoemission, the conduction edges of insulators other than silica lay 0.5 eV too low on silicon, on average, and 0.5 eV too high on germanium. Barriers for holes were 0.7 eV too high on average, and Al₂O₃'s and HfO₂'s on silicon 0.9 to 2.3 eV too high. Nine of the alloy channels weren't compared, SiGe among them. The channel's gap, which the barrier for electrons subtracts, is unchecked, as are the density, the permittivity and the bonds.", "properties": {}}, "caveats": ["The potential feels no long-range field, and it sets where the ions near the interface end up, and so the interface's dipole. Melting eight pairs again in r²SCAN moved their mean barriers by up to 0.7 eV, and the standard errors leave that out.", "A stack has a gap if r²SCAN gives it over 0.3 eV at its one k-point. The others are averaged in, and the mean is unsound if they are the majority.", "By our own rule, a cell is partly crystallised if its cations' strongest Bragg peak is over half a perfect crystal's. Glassy ones have 0.15 to 0.4 of it, and some lie between.", "The hybrid's gaps of these glasses can miss those of real films by about 2 eV either way. Silica's is 9.9 eV against a measured 8.9 (Afanas'ev and Stesmans, 2000)."], "percent_of_stacks_with_a_gap": 100.0, "channel_gap_ev": 0.881, "values": {"electron_barrier_ev": 1.973, "hole_barrier_ev": 3.378, "insulator_gap_ev": 6.232, "density_g_cm3": 8.912, "optical_permittivity": 4.128}, "standard_errors_of_sampling": {"electron_barrier_ev": 0.125, "hole_barrier_ev": 0.143, "insulator_gap_ev": 0.142, "density_g_cm3": 0.178, "optical_permittivity": 0.071}, "standard_deviation_between_stacks_ev": 0.351, "with_the_glass_edges_from": {"r2scan": {"electron_barrier_ev": 1.319, "hole_barrier_ev": 2.453}, "hse06": {"electron_barrier_ev": 1.724, "hole_barrier_ev": 3.157}, "dielectric_dependent_pbe0_at_rest": {"electron_barrier_ev": 2.079, "hole_barrier_ev": 3.467}}, "partly_crystallised_but_counted_with_the_rest": {"stacks": "0 of 10", "cells_of_the_glass": "0 of 6"}, "definitions": "The barrier for holes is the channel's valence edge less the insulator's, and that for electrons is the insulator's conduction edge less the channel's. By our own rule, the glass's valence edge passes over one filled level for every 20 anions, which in oxides usually puts it 0.2 to 0.7 eV under the highest, and with nitrogen can put it further. Its conduction edge passes over up to as many empty levels that are spread over fewer than ten atoms.", "run_times": ["r²SCAN and HSE06 on the channel's crystal in our DFT code (8 atoms): 40 s on 16 vCPUs (AMD EPYC).", "melt, quench and vibrations of the glass with PET-MAD, 6 runs (99 atoms): 858 to 1,550 s each on 4 vCPUs (AMD EPYC, Intel Xeon).", "r²SCAN relaxation of the glass in our DFT code, 6 runs (99 atoms): 121 to 575 s each on 16 vCPUs (AMD EPYC, Intel Xeon).", "levels of the glass in our DFT code, once with HSE06 and twice with dielectric-dependent PBE0, 6 runs (99 atoms): 457 to 883 s each on 16 vCPUs (AMD EPYC, Intel Xeon).", "melt and quench of the insulator on the channel with PET-MAD, 10 runs (218 atoms): 521 to 1,100 s each on 16 vCPUs (AMD EPYC, Intel Xeon).", "r²SCAN relaxation of the stack in our DFT code, 10 runs (218 atoms): 183 to 471 s each on 16 vCPUs (AMD EPYC, Intel Xeon)."]}